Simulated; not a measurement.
{"formula": "BiRhIrO6", "space_group": "P4_2nm", "property": "orbital make-up of the electronic states", "method": {"name": "r²SCAN, with Löwdin's projections of the states", "program": "our DFT code", "known_error": "In our tests on 61 crystals, our DFT code and VASP agreed within 0.05 eV on a centre and 1 point on a share nine times in ten, but another choice of orbitals often changes a share by 10 to 60% of itself, and typically moves a centre by 0.1 eV, or by 0.3 for an early metal's d and 0.7 for a metal's p."}, "notes": ["Our DFT code projects the states on free atoms' orbitals, made orthogonal by Löwdin's method, and our own script averages over energy, so counts and shares are approximate.", "A shell's centre is the mean energy of the middle 80% of its filled states, over all its element's atoms, and its marks are the means around their 10% and 90% points. Its count includes its share of the bonds, so a formally empty shell has one too.", "What a shell has below the lowest energy that is counted, as in the 2s bands of N, O and F, is left out, so its count can be short.", "Energies are from the Fermi level, and states are counted down to −12 eV, or −17 for Bi 6s. A shell may have gaps between its marks, so its centre is a mean and needn't be a level. Weight in a distant band can pull a mark far out, and the centre too.", "Densities of states are of both spins, and are converged to about 5%, except beside narrow peaks and in dips. Those at the Fermi level are averaged over about 0.1 eV, so beside a steep edge they take in its tail.", "The rest of the states lies in shells that aren't named, such as most elements' outer s, or in no orbital, as between the atoms. Most metals' empty p shells aren't projected on, so their neighbours' counts and shares take in part of that weight.", "These states are calculated without spin–orbit coupling, which would split Bi 6p and Ir 5d.", "The remaining notes are on the crystal's structure and ground state.", "Without a U, r²SCAN can turn an insulating oxide or halide with moments into a metal.", "The magnetic orders were compared without spin–orbit coupling, which is strong on Ir, and can change which is lowest.", "r²SCAN can give a metal moments that are too large, or that the real one lacks, and can choose the wrong order."], "caution": "The crystal's structure or ground state is in some doubt; see the notes after the results.", "values": {"filled_shells": {"Bi 6s": {"electrons_per_atom": 1.4, "centre_eV": -9.13, "lower_mark_eV": -11.0, "upper_mark_eV": -1.5}, "Bi 6p": {"electrons_per_atom": 1.1, "centre_eV": -5.73, "lower_mark_eV": -7.9, "upper_mark_eV": -2.0}, "Rh 4d": {"electrons_per_atom": 7.1, "centre_eV": -3.02, "lower_mark_eV": -6.9, "upper_mark_eV": -0.6}, "Ir 5d": {"electrons_per_atom": 6.5, "centre_eV": -4.04, "lower_mark_eV": -7.5, "upper_mark_eV": -0.6}, "O 2p": {"electrons_per_atom": 4.9, "centre_eV": -4.49, "lower_mark_eV": -7.4, "upper_mark_eV": -1.5}}, "states_at_the_fermi_level_per_eV_per_atom": 0.37, "mean_states_per_eV_per_atom_in_ranges_from_the_fermi_level": {"−1.5 to 0 eV": 0.54, "−0.3 to 0 eV": 0.53, "0 to 0.3 eV": 0.21, "0 to 1.5 eV": 0.22}, "shares_at_the_fermi_level_percent": {"O 2p": 44, "Rh 4d": 23, "Ir 5d": 23, "Bi 6s": 5, "Bi 6p": 1, "the rest": 4}, "states_at_the_fermi_level_per_eV_per_atom_of_its_element": {"Bi 6s": 0.17, "Bi 6p": 0.029, "Rh 4d": 0.78, "Ir 5d": 0.76, "O 2p": 0.24}}, "structure": {"cell": {"a": 4.695, "c": 9.712}, "sites": [["Bi", "2a", 0, 0, 0], ["Rh", "2a", 0, 0, 0.333], ["Ir", "2a", 0, 0, 0.6679], ["O", "4c", 0.1752, 0.1752, 0.5014], ["O", "4c", 0.1974, 0.1974, 0.8227], ["O", "4c", 0.2058, 0.2058, 0.1775]], "relaxed_in": "r²SCAN", "starting_structure": "a calculated one from the Alexandria database"}, "ground_state": {"method": "r²SCAN", "program": "our DFT code", "energy_above_hull_meV_per_atom": 91, "magnetic_order": "antiferromagnetic", "kind_of_order_is_decided_in_this_method": false}, "notes_on_the_results": {"notes": ["Within 1.5 eV of the Fermi level the density of states, per eV and atom and averaged over about 0.1 eV, is highest (0.76) at −0.95 eV. Unaveraged, it is under 0.002, as in a gap or a very light band, from about +1.28 to +1.48 eV.", "The remaining notes are on the crystal's structure and ground state.", "The magnetic order is undecided, since the lowest states are too close to rank with confidence."]}, "run_times": {"this_property": ["Our DFT code, r²SCAN single point with density of states (18 atoms, 256 k-points, 1,372-point k-mesh for the density of states, spin-polarised): 98 s on 16 vCPUs (AMD EPYC)."]}}